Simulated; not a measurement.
{"formula": "Sc10Sb3As3", "space_group": "P-62m", "property": "Mössbauer parameters", "of": {"nucleus": "121Sb"}, "method": {"name": "r²SCAN", "program": "dft", "known_error": "In our tests its isomer shifts missed 16 measured ones by 0.5 mm/s on average, and its quadrupole couplings missed 83 measured ones of various elements, three of them Sb's, by 10% in the median."}, "notes": ["The parameters are for atoms at rest. Velocities are for the γ ray of 37.13 keV. The coupling is eQVzz, for the ground level's tabulated quadrupole moment Q of −543 mb (Stone, IAEA, INDC(NDS)-0833, 2021).", "The hyperfine field rests on the calculated magnetic order, leaves out its orbital and dipolar parts, and isn't given as a value. At Sb in Pd₂MnSb it was 15% too large (Phys. Rev. C 13, OSTI 7362589).", "The isomer shift is against InSb, from the density at the nucleus by a straight line that is fitted to the measured shifts of 16 sites. In our tests that line put InSb itself at +0.47 mm/s, and not at zero. How well it ranks similar crystals hasn't been tested.", "Spin–orbit coupling is left out, which can move the gradients at and beside Sb. In our tests it moved some heavy elements' by next to nothing, and Bi's in Bi₂Se₃ by over half.", "The gradients are those of the magnetic state, whose order, uneven filling of the orbitals or slight distortion can give a site a gradient or an asymmetry that the structure's symmetry forbids.", "The remaining notes are on the crystal's structure and ground state.", "r²SCAN can give a metal moments that are too large, or that the real one lacks, and can choose the wrong order."], "caution": "The crystal's structure or ground state is in some doubt; see the notes after the results.", "values": {"sites": {"Sb": {"isomer_shift_mm_per_s": 1.81, "quadrupole_coupling_mm_per_s": -3.46, "Vzz_1e21_V_per_m2": 7.89, "asymmetry": 0.05, "Vzz_axis": "along c", "contact_hyperfine_field_T": null}}}, "structure": {"cell": {"a": 8.216, "c": 5.798}, "sites": [["Sc", "3f", 0.2469, 0, 0], ["Sc", "3g", 0.7529, 0, 0.5], ["Sc", "4h", "1/3", "2/3", 0.2579], ["Sb", "3f", 0.6106, 0, 0], ["As", "3g", 0.3803, 0, 0.5]], "relaxed_in": "r²SCAN", "starting_structure": "a calculated one from the Alexandria database"}, "ground_state": {"method": "r²SCAN", "program": "dft", "energy_above_hull_meV_per_atom": 71, "magnetic_order": "ferromagnetic", "kind_of_order_is_decided_in_this_method": false}, "notes_on_the_results": {"notes": ["At Sb the calculation gives a contact hyperfine field of −5.0 T, counted as positive along the crystal's net spin moment.", "By Löwdin's projections, Sb's valence shell holds 1.52 s and 4.02 p electrons, of which the p orbital along the axis of Vzz holds 1.31 electrons, and the two across it 1.35 each on average. These counts move charge from anions to cations, so they compare only between sites with like neighbours, and to about 0.03 electron. In our tests an imbalance of under 0.2 electron followed the gradient poorly. In a few test crystals an s electron was worth about −19 mm/s of shift, and a p electron +1.", "The remaining notes are on the crystal's structure and ground state.", "The magnetic order is undecided, since the lowest states are too close to rank with confidence."]}, "run_times": {"this_property": ["r²SCAN single point with electric field gradients, 2 runs (16 atoms, spin-polarised): 58 s (324 k-points) and 85 s (704 k-points) on 16 vCPUs (AMD EPYC).", "r²SCAN single point (16 atoms, 324 k-points, spin-polarised): 63 s on 16 vCPUs (AMD EPYC).", "Together these used 55 vCPU-minutes."]}}